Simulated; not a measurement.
{"formula": "CsTi3Bi5", "space_group": "P6/mmm", "property": "relaxed structure and ground state", "method": {"name": "optB88-vdW", "program": "VASP 6.6.1", "in_general": "The crystal is relaxed with density functional theory in VASP, a plane-wave PAW code, using optB88-vdW, a nonlocal van der Waals functional, with spin. DFT starts from a learned potential's guess (PET-MAD or PET-OMat) where that lies near the starting structure, and from the starting structure too where the guess goes far. A few collinear magnetic orders are tried wherever a moment survives, and the relaxation keeps the starting symmetry unless such an order lowers it. All this is at 0 K, for perfectly ordered crystals, without zero-point energy, spin–orbit coupling or a Hubbard U. VASP gives the energies, forces and stresses, and our own optimiser moves the atoms and the cell, with the stress corrected for the finite cutoff."}, "structure": {"cell": {"a": 5.812, "c": 9.485}, "sites": [["Cs", "1a", 0, 0, 0], ["Ti", "3g", 0.5, 0, 0.5], ["Bi", "1b", 0, 0, 0.5], ["Bi", "4h", "1/3", "2/3", 0.2415]], "relaxed_in": "optB88-vdW", "starting_structure": "a calculated one from the Open Quantum Materials Database", "before_relaxation": {"space_group": "P6/mmm", "cell": {"a": 5.799, "c": 9.372}, "sites": [["Cs", "1a", 0, 0, 0], ["Ti", "3g", 0.5, 0, 0.5], ["Bi", "1b", 0, 0, 0.5], ["Bi", "4h", "1/3", "2/3", 0.2387]]}}, "values": {"volume_Å3_per_atom": 30.83, "density_g_per_cm3": 7.91, "formation_energy_eV_per_atom": -0.336, "band_gap_eV": 0.0, "magnetic_order": "none"}, "notes_on_the_results": {"notes": ["Relaxed CsTi₃Bi₅: space group P6/mmm, 9 atoms in the primitive cell, 30.83 Å³ per atom, 7.91 g/cm³", "Neighbours: Cs has 14 Bi (12 at 4.06 and 2 at 4.74 Å). Ti has 4 Ti at 2.91 Å and 6 Bi (2 at 2.91 and 4 at 2.97 Å). Bi1 has 6 Ti at 2.91 Å, 12 Bi at 4.16 Å and 2 Cs at 4.74 Å. Bi2 has 3 Ti at 2.97 Å, 3 Bi at 3.36 Å and 3 Cs at 4.06 Å.", "Formation energy: −0.336 eV per atom, from bcc Cs (space group Im-3m), hcp Ti (space group P6_3/mmc) and rhombohedral Bi (space group R-3m).", "Magnetism: no moments. No lower state came from starting with parallel spins.", "Band gap (optB88-vdW): none, so it is a metal. The density of states at the Fermi level, averaged over about 0.1 eV, is 0.66 per eV per atom."]}, "run_times": {"this_calculation": ["The learned potential PET-MAD, first guess at the structure, which DFT may not use (9 atoms): 19 s on 4 vCPUs (AMD EPYC).", "VASP, optB88-vdW single point, 4 runs (9 atoms): from 2.1 min (32 k-points, spin-polarised, light settings) to 3.5 min (245 k-points) on 16 vCPUs (AMD EPYC), summing to 11 min.", "The learned potential PET-OMat, finite-difference Hessian to precondition DFT's relaxation, 2 runs (9 atoms): 8 to 10 s each on 4 vCPUs (Intel Xeon).", "VASP, optB88-vdW relaxation, 2 runs (9 atoms): 5.8 min (245 k-points, 3 steps) and 6.2 min (75 k-points, 4 steps) on 16 vCPUs (AMD EPYC).", "VASP, optB88-vdW single point with band energies (9 atoms, 245 k-points, bands at 60 k-points): 7.9 min on 16 vCPUs (AMD EPYC).", "Together these used 8.4 vCPU-hours."]}}